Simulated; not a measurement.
{"formula": "FeNi2Rh", "space_group": "I-4m2", "property": "orbital make-up of the electronic states", "method": {"name": "r²SCAN, with Löwdin's projections of the states", "program": "our DFT code", "known_error": "In our tests on 61 crystals, our DFT code and VASP agreed within 0.05 eV on a centre and 1 point on a share nine times in ten, but another choice of orbitals often changes a share by 10 to 60% of itself, and typically moves a centre by 0.1 eV, or by 0.3 for an early metal's d and 0.7 for a metal's p."}, "notes": ["Our DFT code projects the states on free atoms' orbitals, made orthogonal by Löwdin's method, and our own script averages over energy, so counts and shares are approximate.", "A shell's centre is the mean energy of the middle 80% of its filled states, over all its element's atoms, and its marks are the means around their 10% and 90% points. Its count includes its share of the bonds, so a formally empty shell has one too.", "Energies are from the Fermi level, and states are counted down to −12 eV. A shell may have gaps between its marks, so its centre is a mean and needn't be a level. Weight in a distant band can pull a mark far out, and the centre too.", "Densities of states are of both spins, and are converged to about 5%, except beside narrow peaks and in dips. Those at the Fermi level are averaged over about 0.1 eV, so beside a steep edge they take in its tail.", "The rest of the states lies in shells that aren't named, such as most elements' outer s, or in no orbital, as between the atoms. Most metals' empty p shells aren't projected on, so their neighbours' counts and shares take in part of that weight.", "The remaining notes are on the crystal's structure and ground state.", "r²SCAN puts the magnetic metals Cr, Fe and Co too low in energy beside many of their compounds, so one that has been made can seem unstable, most of all where that element is among its competing phases.", "r²SCAN can give a metal moments that are too large, or that the real one lacks, and can choose the wrong order."], "caution": "The crystal's structure or ground state is in some doubt; see the notes after the results.", "values": {"filled_shells": {"Fe 3d": {"electrons_per_atom": 6.5, "centre_eV": -3.35, "lower_mark_eV": -5.2, "upper_mark_eV": -0.9}, "Ni 3d": {"electrons_per_atom": 8.8, "centre_eV": -2.26, "lower_mark_eV": -4.3, "upper_mark_eV": -0.8}, "Rh 4d": {"electrons_per_atom": 8.4, "centre_eV": -2.93, "lower_mark_eV": -5.2, "upper_mark_eV": -0.7}}, "states_at_the_fermi_level_per_eV_per_atom": 0.77, "mean_states_per_eV_per_atom_in_ranges_from_the_fermi_level": {"−1.5 to 0 eV": 1.52, "−0.3 to 0 eV": 0.71, "0 to 0.3 eV": 0.94, "0 to 1.5 eV": 0.74}, "shares_at_the_fermi_level_percent": {"Ni 3d": 53, "Rh 4d": 19, "Fe 3d": 15, "the rest": 13}, "states_at_the_fermi_level_per_eV_per_atom_of_its_element": {"Fe 3d": 0.46, "Ni 3d": 0.82, "Rh 4d": 0.6}}, "structure": {"cell": {"a": 3.662, "c": 7.1}, "sites": [["Fe", "2a", 0, 0, 0], ["Ni", "2b", 0, 0, 0.5], ["Ni", "2c", 0, 0.5, 0.25], ["Rh", "2d", 0, 0.5, 0.75]], "relaxed_in": "r²SCAN", "starting_structure": "a calculated one from the Alexandria database"}, "ground_state": {"method": "r²SCAN", "program": "our DFT code", "energy_above_hull_meV_per_atom": 46, "magnetic_order": "ferromagnetic"}, "notes_on_the_results": {"notes": ["Within 1.5 eV of the Fermi level the density of states, per eV and atom and averaged over about 0.1 eV, is highest (2.35) at the lower end of that range. Within 1.5 eV of the Fermi level it is lowest (0.54) at +0.60 eV.", "The remaining notes are on the crystal's structure and ground state.", "The crystal lies 46 meV per atom above another structure of this formula, one from Alexandria in space group P4/mmm.", "The ground state leaves out spin–orbit coupling, which is strong on Rh, and can change or remove the moments, and with them the order and any gap."]}, "run_times": {"this_property": ["Our DFT code, r²SCAN single point with density of states (4 atoms, 11×11×11 k-mesh, 20×20×20 k-mesh for the density of states, spin-polarised): 51 s on 16 vCPUs (Intel Xeon)."]}}